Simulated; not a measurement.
{"formula": "Fr2SnI6", "space_group": "Fm-3m", "property": "band gap under pressure", "method": {"name": "r²SCAN+rVV10, from cells of slightly less and more volume with the shape and atoms relaxed, at 0 K", "program": "dft", "known_error": "In our tests of r²SCAN on nine mostly stiff crystals without moments, the gap's dE/d ln V was on average 1.0 eV from the measured one and its dE/dP 7 meV per GPa, though a soft crystal's error per GPa can be many times that."}, "notes": ["The slopes leave out spin–orbit coupling, which can change them.", "The remaining notes are on the crystal's structure and ground state.", "Nearly all the compounds of Fr from which the hull is built are copies of like elements' compounds, so a missing competing phase is likelier than usual."], "caution": "The crystal's structure or ground state is in some doubt; see the notes after the results.", "structure": {"cell": {"a": 11.686}, "sites": [["Fr", "8c", 0.25, 0.25, 0.25], ["Sn", "4a", 0, 0, 0], ["I", "24e", 0.2463, 0, 0]], "relaxed_in": "r²SCAN+rVV10", "starting_structure": "a guess, made by putting other elements into another crystal's structure, with its cell estimated from like compounds, by learned potentials and a fit to DFT's volumes"}, "values": {"gap_slope_with_pressure_meV_per_GPa": -213, "gap_slope_with_log_volume_eV": 2.86, "least_direct_gap_slope_with_log_volume_eV": 2.86, "hydrostatic_bulk_modulus_GPa": 13.4}, "ground_state": {"method": "r²SCAN+rVV10", "program": "dft", "energy_above_hull_meV_per_atom": 0, "band_gap_eV": 0.32, "band_gap_with_spin_orbit_eV": 0.23, "magnetic_order": "none"}, "notes_on_the_results": {"notes": ["With 1% less and more volume (steps of 0.01 in ln V), and the shape and atoms relaxed, the pressure changes by +0.14 and −0.13 GPa, which is a bulk modulus of 13.4 GPa.", "The r²SCAN+rVV10 gap changes by −30 meV when squeezed and by +27 meV when stretched, so dE/d ln V is 2.86 eV and dE/dP is −212.9 meV per GPa.", "The gap stays direct, so the least direct gap has nearly the same slope.", "The remaining notes are on the crystal's structure and ground state.", "In r²SCAN+rVV10, a gap as narrow as this crystal's is often half the real one, or less."]}, "run_times": {"this_property": ["r²SCAN+rVV10 relaxation in a fixed cell, 3 runs (9 atoms, 5×5×5 k-mesh): from 9 s (1 step) to 15 s (3 steps) on 16 vCPUs (AMD EPYC), summing to 37 s.", "r²SCAN+rVV10 single point with band energies, 3 runs (9 atoms, 4×4×4 k-mesh, bands at 8 k-points): 14 to 21 s each on 4 vCPUs (AMD EPYC), summing to 49 s.", "Together these used 13 vCPU-minutes."]}}